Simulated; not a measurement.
{"formula": "ScTiC2", "space_group": "P6_3/mmc", "property": "electric field gradients and quadrupole couplings", "method": {"name": "r²SCAN", "program": "dft", "known_error": "In our tests on 74 crystals, 83 quadrupole couplings of various elements lay typically 10% from the measured ones, and within 25% four times in five, though small ones can be far off."}, "notes": ["The gradients are for atoms at rest. Vzz is the tensor's principal value of largest size. A coupling is the size of eQVzz/h, for the isotope's tabulated quadrupole moment Q (Stone, IAEA, INDC(NDS)-0833, 2021)."], "caution": "Some of these results are doubtful; see the notes after them.", "structure": {"cell": {"a": 3.378, "c": 9.196}, "sites": [["Sc", "2a", 0, 0, 0], ["Ti", "2c", "1/3", "2/3", 0.25], ["C", "4f", "1/3", "2/3", 0.6594]], "relaxed_in": "r²SCAN", "starting_structure": "a calculated one from the Alexandria database"}, "values": {"sites": {"Sc": {"Vzz_1e21_V_per_m2": -0.85, "asymmetry": 0.0, "Vzz_axis": "along c", "isotope": "45Sc", "quadrupole_coupling_size_MHz": 4.53, "highest_NQR_line_MHz": 0.971}, "Ti": {"Vzz_1e21_V_per_m2": -3.14, "asymmetry": 0.0, "isotope": "49Ti", "quadrupole_coupling_size_MHz": 18.8, "highest_NQR_line_MHz": 4.02}, "C": {"Vzz_1e21_V_per_m2": 2.91, "asymmetry": 0.0}}}, "ground_state": {"method": "r²SCAN", "program": "dft", "energy_above_hull_meV_per_atom": 55, "magnetic_order": "none"}, "notes_on_the_results": {"notes": ["At Ti and C, a coarser mesh of k-points may change the gradient by up to a quarter, or by 0.04 × 10²¹ V/m² where it is small."]}, "run_times": {"this_property": ["r²SCAN single point with electric field gradients (8 atoms, 5,184 k-points): 8 s on 16 vCPUs (AMD EPYC).", "r²SCAN single point with electric field gradients (8 atoms, 2,527 k-points): 11 s on 4 vCPUs (AMD EPYC).", "Together these used 2.9 vCPU-minutes."]}}